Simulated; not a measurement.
{"formula": "GaP", "space_group": "F-43m", "property": "the gap in a hybrid whose exact exchange follows the crystal's screening at every distance", "method": {"name": "a range-separated dielectric-dependent hybrid, starting from the crystal as relaxed in r²SCAN", "program": "dft", "run_in": "DD-RSH-CAM with spin–orbit coupling", "in_general": "DD-RSH-CAM (Chen et al., 2018, Phys. Rev. Materials 2, 073803) has full exact exchange at short range, and at long range a share 1/ε∞, by r²SCAN. Elements beyond Ni bring spin–orbit coupling, except beside some lanthanides. Zero-point motion is omitted. On 37 semiconductors without O or Cu, at measured cells, its mean error was 0.16 eV, and plain HSE06's 0.22. Many oxides' gaps are 0.5 to 1 eV too wide. The DFT code gives the permittivity, the screening and the levels. Our own scripts fit the range, and find the band edges, taking levels between the k-mesh's points from a like hybrid of shorter range."}, "notes": ["The DFT code calculated the crystal as relaxed in r²SCAN, with no atom moved, and made its orbitals self-consistent in the dielectric-dependent hybrid DD-RSH-CAM. Here its share of exact exchange falls from 100% at short range to 10.7% at long range, and the rest is PBE's. The share is half way down when two electrons are 0.38 Å apart.", "The share at long range is the inverse of the electronic permittivity, which by perturbation theory in r²SCAN is 9.36."], "values": {"band_gap_by_DD-RSH-CAM_in_eV": 2.29, "excess_of_the_least_direct_gap_over_the_band_gap_by_DD-RSH-CAM_in_eV": 0.58, "electronic_permittivity_by_r²SCAN": 9.36, "inverse_range_of_the_screening_in_Å⁻¹": 1.24}, "structure": {"cell": {"a": 5.451}, "sites": [["Ga", "4a", 0, 0, 0], ["P", "4c", 0.25, 0.25, 0.25]], "relaxed_in": "r²SCAN", "starting_structure": "a measured one from the Crystallography Open Database"}, "notes_on_the_results": {"notes": ["The inverse range, μ = 1.24 Å⁻¹, is fitted to the screening, as calculated at 168 wavevectors in the random-phase approximation on r²SCAN's bands.", "Band gap in DD-RSH-CAM, with spin–orbit coupling: 2.29 eV, indirect, from Γ to X. The least direct gap is 2.87 eV, at Γ. Without the coupling the band gap is 2.32 eV."]}, "run_times": {"this_calculation": ["r²SCAN DFPT permittivity and Born charges with their ground state (2 atoms, 7×7×7 k-mesh, 8×8×8 k-mesh for the field's response in a reduced basis): 25 s on 4 vCPUs (Intel Xeon).", "RPA@r²SCAN dielectric matrix at one q-point with its ground state (2 atoms, 2×2×2 k-mesh, 364 empty bands, 150 eV screening cutoff): 3 s on 4 vCPUs (Intel Xeon).", "DD-RSH-CAM single point (2 atoms, 6×6×6 k-mesh): 4 s on 16 vCPUs (Intel Xeon).", "DD-RSH-CAM's screened stand-in single point with band energies (2 atoms, 6×6×6 k-mesh, bands at 2 k-points): 8 s on 16 vCPUs (Intel Xeon).", "r²SCAN+SOC single point with band energies (2 atoms, 5×5×5 k-mesh, with a search for the band edges over many further k-points): 4 s on 4 vCPUs (Intel Xeon).", "DD-RSH-CAM+SOC single point (2 atoms, 6×6×6 k-mesh): 32 s on 16 vCPUs (Intel Xeon).", "DD-RSH-CAM's screened stand-in+SOC single point with band energies (2 atoms, 6×6×6 k-mesh, bands at 1 k-point): 45 s on 16 vCPUs (Intel Xeon).", "Together these used 26 vCPU-minutes."]}}